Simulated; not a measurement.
{"formula": "CsTaI6", "space_group": "C2/c", "property": "spin–orbit splittings at the band edges", "method": {"name": "r²SCAN with spin–orbit coupling", "program": "dft", "known_error": "In our tests on 11 semiconductors with no atom heavier than tellurium, r²SCAN's split-off energies were typically 5% under the measured ones (in Carrier and Wei, arXiv:cond-mat/0403409), while its gaps are usually too narrow, and its spin splittings have had only one test against measurement (Sakano et al., arXiv:1205.3005)."}, "notes": ["The bands, and so the gap, were made self-consistent with spin–orbit coupling, with no atom moved.", "The crystal has an inversion, which with time reversal keeps every level twofold, so no band's spins are split.", "Coordinates of k are in the reciprocal axes of the conventional cell.", "The remaining notes are on the crystal's structure and ground state.", "The gap of a halide in r²SCAN+rVV10 is typically 25 to 35% too narrow, by our tests.", "With spin–orbit coupling a gap in r²SCAN+rVV10 is usually too narrow, so it needn't be nearer the real one than the gap without."], "caution": "Some of these results are doubtful; see the notes after them.", "structure": {"cell": {"a": 13.571, "b": 7.075, "c": 13.753, "beta": 101.44}, "sites": [["Cs", "4e", 0, 0.0854, 0.25], ["Ta", "4c", 0.25, 0.25, 0], ["I", "8f", 0.0739, 0.4038, 0.8946], ["I", "8f", 0.147, 0.0693, 0.5346], ["I", "8f", 0.2124, 0.4121, 0.1712]], "relaxed_in": "r²SCAN+rVV10", "starting_structure": "a calculated one from the Materials Project"}, "values": {"r²SCAN_gap_without_the_coupling_eV": 1.19, "r²SCAN_gap_with_the_coupling_eV": 0.85, "valence_top_at": "Γ", "conduction_bottom_at": "zone-boundary point k = (0.5, 0.5, −0.5)", "valence_spin_splitting_meV": 0, "valence_spin_splitting_coefficient_α_eV_Å": 0, "conduction_spin_splitting_meV": 0, "conduction_spin_splitting_coefficient_α_eV_Å": 0}, "ground_state": {"method": "r²SCAN+rVV10", "program": "dft", "energy_above_hull_meV_per_atom": 0, "magnetic_order": "none"}, "notes_on_the_results": {"notes": ["Without the coupling, the valence edge at Γ has three levels within 156 meV. With it, the second pair of levels there lies 66 meV lower than the first, and the third 257 meV lower. The closest fit to one threefold level has a split-off energy of 182 meV. That doesn't count as a value, since without the coupling another level lies only 72 meV beyond them, and may be among those pairs.", "Without the coupling, the conduction edge at Γ has three levels within 142 meV. With it, the second pair of levels there lies 99 meV higher than the first, and the third 234 meV higher. The closest fit to one threefold level has a split-off energy of 157 meV, with the reverse of the coupling's sign in p orbitals. That doesn't count as a value, since without the coupling another level lies only 85 meV beyond them, and may be among those pairs."]}, "run_times": {"this_property": ["r²SCAN single point (16 atoms, 16 k-points): 18 s on 4 vCPUs (AMD EPYC).", "r²SCAN single point (16 atoms, 72 k-points): 13 s on 16 vCPUs (AMD EPYC).", "r²SCAN single point with band energies, 2 runs (16 atoms, 16 k-points): 14 s (bands at 35 k-points) and 19 s (bands at 55 k-points) on 16 vCPUs (AMD EPYC).", "r²SCAN single point with band energies (16 atoms, 16 k-points, bands at 10 k-points): 29 s on 4 vCPUs (AMD EPYC).", "r²SCAN+SOC single point with band energies (16 atoms, 16 k-points, with a search for the band edges over many further k-points): 32 s on 16 vCPUs (AMD EPYC).", "Together these used 24 vCPU-minutes."]}}